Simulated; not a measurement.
{"formula": "IrPt8", "space_group": "I4/mmm", "property": "relaxed structure and formation energy", "method": {"name": "r²SCAN", "program": "dft", "known_error": "On alloys and other crystals with few anions or none in our tests, it missed measured formation enthalpies by 0.05 eV per atom and volumes by 1.5% on average. Its competing phases and elements may have used any of our builds. Put on one zero, their energies agreed within 0.13 meV per atom in nine of ten, but about one magnetic run in fifty ended in another state."}, "notes": ["A learned potential took the relaxation's first steps, and DFT finished it. No distortion of lower symmetry was looked for, except any that an order of spins or orbitals brings, so the crystal may be unstable against one.", "The values with spin–orbit coupling rest on a further run, with no atom moved and the spins started along c. All the others leave it out.", "The hull is built from a list of measured and predicted phases of these elements, in the same method. Most of those were relaxed by a learned potential and then loosely by DFT, which in a few left the potential's cell as it was.", "In our tests the cohesive energies of 22 transition metals missed by 0.4 eV per atom on average, and a compound carries its elements' errors in proportion.", "The states at the Fermi level are averaged over about 0.1 eV.", "A label such as Pt1 counts that element's sites, in the structure's order.", "The formation energy is relative to fcc Ir and fcc Pt.", "Our list of phases has no other structure of this formula, so none was compared."], "caution": "Some of these results are doubtful; see the notes after them.", "structure": {"cell": {"a": 8.338, "c": 3.928}, "sites": [["Ir", "2a", 0, 0, 0], ["Pt", "8h", 0.335, 0.335, 0], ["Pt", "8i", 0.3315, 0, 0]], "relaxed_in": "r²SCAN", "before_relaxation": {"source": "a calculated one from the Alexandria database", "space_group": "I4/mmm", "cell": {"a": 8.402, "c": 3.967}, "sites": [["Ir", "2a", 0, 0, 0], ["Pt", "8h", 0.335, 0.335, 0], ["Pt", "8i", 0.3317, 0, 0]]}}, "values": {"formation_energy_eV_per_atom": 0.041, "energy_above_hull_meV_per_atom": 41, "cohesive_energy_eV_per_atom": 5.8, "band_gap_eV": 0.0, "states_at_fermi_level_per_eV_per_atom": 1.8, "unenhanced_sommerfeld_coefficient_mJ_per_K2_per_mol_of_atoms": 4.23, "density_g_per_cm3": 21.32, "volume_Å3_per_atom": 15.17, "magnetic_order": "ferromagnetic", "kind_of_order_is_decided_in_this_method": false, "net_moment_μB_per_formula_unit": 1.29, "formation_energy_with_spin_orbit_eV_per_atom": 0.039, "band_gap_with_spin_orbit_eV": 0.0, "dimensions_of_bonding": 3, "is_polar": false, "nearest_neighbours_Å": {"Pt–Pt": 2.75, "Ir–Pt": 2.76}, "neighbours": {"Ir": "12 Pt at 2.76 Å [cuboctahedron]", "Pt1": "10 Pt at 2.75 to 2.81 Å and 2 Ir at 2.76 Å [cuboctahedron]", "Pt2": "1 Ir at 2.76 Å and 11 Pt (4 at 2.77, 6 at 2.79 and 1 at 2.81 Å) [cuboctahedron]"}, "shortest_distances_of_other_pairs_Å": {"Ir–Ir": 3.93}, "lowest_mixture_of_other_formulas": [{"formula": "Pt", "share_of_atoms": 0.889}, {"formula": "Ir", "share_of_atoms": 0.111}], "energy_above_that_mixture_meV_per_atom": 41}, "notes_on_the_results": {"notes": ["The relaxed crystal is itself among the listed phases, one from Alexandria.", "The magnetic order is undecided, since the lowest states are too close to rank with confidence. DFT often gives a metal weak moments that the real one lacks, so this one's may not be real.", "Its states at the Fermi level have no value with spin–orbit coupling, since the ground state and the further runs with it and without it don't all have the same net moment, which may or may not be the coupling's doing."]}, "run_times": {"relaxation_and_ground_state": ["The learned potential PET-MAD, first guess at the structure, which DFT may not use (9 atoms): 12 s on 4 vCPUs (AMD EPYC).", "r²SCAN single point, 36 runs (9 atoms): from 12 s (320 k-points, light settings) to 2.6 min (320 k-points, spin-polarised, light settings) on 4 vCPUs (Intel Xeon), summing to 41 min.", "r²SCAN single point, 26 runs (spin-polarised, light settings): from 6 s (18 atoms, 160 k-points) to 52 s (9 atoms, 320 k-points) on 16 vCPUs, summing to 12 min.", "r²SCAN relaxation (9 atoms, 320 k-points, 5 steps): 21 s on 4 vCPUs (Intel Xeon).", "r²SCAN single point with band energies (9 atoms, 648 k-points, bands at 159 k-points, spin-polarised): 43 s on 16 vCPUs (Intel Xeon).", "r²SCAN single point with density of states, 2 runs (9 atoms, 192 k-points, 1,536-point k-mesh for the density of states, spin-polarised): 16 to 17 s each on 16 vCPUs (Intel Xeon).", "r²SCAN+SOC single point with density of states (9 atoms, 192 k-points, 1,536-point k-mesh for the density of states): 1.8 min on 16 vCPUs (Intel Xeon).", "Together these used 6.8 vCPU-hours."]}}